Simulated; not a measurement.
{"material": "amorphous Zr₉₀La₁₀ oxide", "nominal_atomic_percent": {"La": 3.39, "O": 66.1, "Zr": 30.51}, "how_its_cells_were_made": "The learned potential PET-MAD-S 1.6 cooled 6 melts of about 100 atoms (starting temperature 3800 to 4100 K) at 86 to 250 K/ps, with its pressure corrected to DFT's, to 45% of their starting temperature, and then to 300 K in a few ps. VASP, in r²SCAN+rVV10 without spin, then relaxed each glass's atoms and volume at 0 K. Springs kept the hot anions from pairing. So fast a quench leaves more disorder than a real glass has, and the composition may really crystallise or unmix.", "cell": "Number 5 of 6. One cell's values scatter about the glass's.", "atoms_in_the_cell": {"La": 4, "O": 68, "Zr": 31}, "structure": {"method": "A learned potential's quench, last relaxed in r²SCAN+rVV10 by our DFT code.", "cubic_cell_side_angstrom": 10.942, "positions_angstrom": {"La": [[5.46, 5.82, 1.31], [7.57, 9.47, 6.61], [9.8, 6.53, 1.53], [9.57, 3.1, 6.96]], "O": [[3.46, 10.34, 7.83], [10.84, 6.63, 9.62], [6.23, 6.41, 3.83], [1.75, 4.74, 9.15], [10.33, 2.72, 9.41], [9.17, 0.57, 7.69], [1.77, 8.55, 9.51], [1.74, 10.34, 5.87], [9.02, 4.78, 10.94], [1.87, 2.64, 2.79], [1.43, 0.25, 0.34], [8.62, 5.13, 8.26], [5.35, 5.52, 6.61], [1.26, 5.87, 0.82], [0.26, 8.11, 7.22], [4.85, 9.12, 10.16], [1.47, 8.56, 3.41], [10.86, 8.66, 0.74], [9.73, 4.44, 4.91], [5.98, 1.6, 9.86], [4.92, 2.97, 5.01], [6.56, 6.34, 10.04], [5.46, 4.19, 8.84], [10.22, 10.76, 2.47], [2.75, 10.65, 2.44], [5.03, 1.43, 7.39], [9.78, 10.77, 10.3], [0.57, 10.31, 8.41], [6.71, 10.36, 8.6], [6.05, 7.89, 8.0], [4.36, 0.37, 0.47], [5.97, 8.17, 1.34], [4.11, 3.02, 0.37], [0.19, 5.17, 7.0], [0.67, 5.64, 3.35], [8.19, 5.09, 2.68], [1.03, 1.65, 7.46], [5.13, 10.18, 3.09], [7.57, 2.7, 8.26], [4.01, 7.87, 3.35], [8.63, 8.14, 10.9], [7.37, 3.81, 5.82], [9.47, 10.03, 5.25], [7.66, 10.37, 2.85], [9.53, 2.38, 3.11], [3.11, 5.66, 5.01], [1.74, 3.53, 5.19], [2.99, 6.72, 7.91], [7.0, 1.99, 2.62], [3.92, 5.74, 10.27], [3.01, 1.48, 9.17], [3.85, 0.53, 5.05], [10.38, 1.56, 5.28], [8.12, 2.18, 0.05], [4.39, 2.1, 2.61], [6.56, 3.94, 0.7], [8.51, 6.89, 5.91], [2.82, 7.95, 0.99], [3.59, 5.11, 2.52], [3.38, 3.47, 7.38], [7.26, 10.41, 0.08], [7.21, 0.76, 5.19], [3.41, 8.34, 5.86], [10.6, 3.89, 1.57], [8.82, 8.37, 8.42], [8.52, 8.07, 2.62], [6.01, 8.65, 5.15], [1.59, 2.8, 10.8]], "Zr": [[7.5, 4.22, 9.67], [3.36, 3.63, 3.88], [2.23, 6.68, 2.68], [8.9, 0.66, 4.0], [3.17, 9.65, 4.31], [5.77, 3.27, 6.95], [3.35, 3.53, 9.54], [8.04, 0.85, 9.42], [7.94, 5.36, 4.73], [5.07, 6.28, 8.52], [4.77, 6.93, 5.22], [3.01, 1.18, 6.89], [2.12, 4.97, 6.74], [8.8, 9.77, 1.22], [2.73, 1.65, 1.25], [4.78, 0.09, 9.25], [4.29, 9.37, 1.22], [0.71, 1.14, 9.52], [8.53, 3.36, 1.67], [10.78, 10.92, 6.49], [0.16, 3.65, 3.66], [0.12, 4.28, 10.52], [6.91, 8.51, 9.85], [5.86, 1.98, 0.87], [2.15, 8.78, 7.47], [0.94, 9.87, 1.91], [5.6, 1.12, 4.04], [10.53, 8.8, 9.56], [6.65, 8.58, 3.24], [2.1, 6.72, 10.13], [9.76, 6.63, 7.49]]}}, "density": {"method": "The volume that VASP's r²SCAN+rVV10 gave after the learned potential's quench.", "known_error": "It was 4% from the measured density (root mean square) in 45 oxide glasses and dense films.", "g_per_cm3": 5.67}, "thermal_conductivity": {"method": "Calculated by the harmonic theory of Allen and Feldman, in r²SCAN+rVV10 without spin, by our plane-wave PAW DFT code. That relaxed the cell's atoms again at its volume, to 0.003 eV/Å, and found its force constants by perturbation theory, at 500 eV and Γ. They were interpolated to 4×4×4 wavevectors, with the long-ranged forces of the Born charges. A mode's diffusivity sums its couplings to the others by the heat flux, and we gave that sum's delta function a Gaussian's standard deviation of 1.1 meV, which is four spacings of the lower half of the modes. The modes have Bose–Einstein statistics, and the structure is frozen at every temperature. Anharmonicity, the long free paths of sound waves, any electrons' heat and a film's interfaces are left out.", "known_error": "It usually reads low, and it failed its check on films. For about 55 bulk oxide glasses at room temperature, it gave a median 0.8 of the measured value, and 0.65 to 1.1 for eight in ten. About a quarter of those were measured as diffusivities, which we multiplied by our own heat capacities. For 19 oxide and nitride films the median was 0.8 too, but that range was 0.5 to 1.6, and it predicted the changes between one laboratory's films no better than assuming none. In–Zn and In–Ga–Zn oxides read 0.45 to 0.75, and no oxide of Hf or Zr could be checked. Other temperatures are nearly unchecked, and the cold values can be much lower still, as Si₃N₄'s was at 100 K.", "at_300_k_w_per_m_k": 0.988, "along_x_y_and_z_at_300_k_w_per_m_k": [1.04, 0.9, 1.02], "by_temperature_w_per_m_k": {"100 K": 0.474, "150 K": 0.678, "200 K": 0.822, "250 K": 0.92, "300 K": 0.988, "400 K": 1.07, "500 K": 1.11, "600 K": 1.14}}, "dielectric_response": {"method": "Perturbation theory in r²SCAN+rVV10 by our DFT code, on a shifted 2×2×2 mesh, with the ions' part from the harmonic modes at Γ. One soft mode can dominate that part in a cell.", "known_error": "These weren't themselves checked against measurements. In 356 oxide cells both constants were a median 2% above those of a method in VASP, whose static constant erred by about 25% against measured oxides. That one was 1.6 to 1.8 times too high for five of nine films with much La or Zr, and only 0.4 to 0.6 of the four highest measured constants, those of Nb₂O₅, SrTa₂O₆, LaLuO₃ and a bismuth borate.", "electronic_dielectric_constant": 4.71, "static_dielectric_constant": 25.7, "mean_born_charges_e": {"La": 4.36, "O": -2.59, "Zr": 5.11}}, "notes_on_the_results": {"remarks": ["1 of the 6 melts showed Bragg peaks at first, and ended amorphous only when cooled again, faster."]}, "run_times": ["r²SCAN+rVV10 relaxation, perturbation theory with a field and Allen–Feldman sums in our DFT code (103 atoms): 423 s on 16 vCPUs (AMD EPYC)."]}